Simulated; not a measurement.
{"film": "amorphous In–Zn oxide (In:Zn = 2:1)", "defect": "one added H", "series": "Added H atoms in amorphous In–Zn oxide (In:Zn = 2:1), from site to site", "method": "Plane-wave PAW DFT in our DFT code, at the one k-point (¼, ¼, ¼) and at the film's own fixed lattice. r²SCAN found the structures, with the middle of a smooth cutoff at 330 eV in the searches and then at 540 eV. HSE06, DD-PBE0 and HISS are single points at those structures, at 510 eV. DD-PBE0 has 1/ε∞ = 0.246 of exact exchange, by the film's calculated ε∞, and HISS is a double range-separated hybrid. An even number of electrons was relaxed without spin, and then tested for a lower magnetic state in r²SCAN, but in the hybrids only at saddles with a narrow gap. \"HSE06, relaxed\" is no single point, but has each structure converged again in HSE06. At each charge DFT relaxed starting structures about the site, and for a full shell that stayed there a learned potential proposed more. The lowest form at the site was taken, which needn't be the lowest in the cell. Where hops were searched, it then settled, step by step, into any lower minimum that it reaches with its electrons kept, either over less than 0.2 eV or, if that minimum is no hop away, by a way no higher than its lowest hop. Values are for the settled form unless they say otherwise. H was searched throughout one sphere, of radius 3.5 Å about an O, so its forms lie at different places. At +1 it's a hydroxyl. At −1 it was searched as H⁻ on metal, and separately as a hydroxyl beside two electrons that metals trap within 4.2 Å of the H, and a level takes the lower of those in each method unless it says otherwise. That second search mostly began by drawing two metals together as the O between them made way. It had no learned potential, hops or settling, so how fast its form arises is unknown, and charge 0 wasn't started from it. A formation energy has the Fermi level at the conduction edge, counts O from ½O₂ and H from ½H₂ at rest, and has Kumagai and Oba's correction for a charge's images. A level (q/q′) is the Fermi level at which those charges tie. Levels are counted from the same method's conduction edge in the perfect cell, with its atoms at rest, so a negative one is in the gap and a positive one in the band. That edge is at Γ, from a 2×2×2 mesh. Electrons that spread over more than a quarter of the atoms are the band's, and give no value. Atoms' shares and charges, lengths and harmonic wavenumbers are r²SCAN's. A free energy adds the ideal gas and three modes for each atom that comes or goes, and no other change in the film's vibrations or edges. To see whether the glass itself had relaxed, each full shell's form was undone, with any missing O put back in the best of up to 25 holes. A form one hop away wasn't, and may include such a gain. It's the end of one of the lowest few hops, and others may end lower. In, Ga and Zn count as bonded to O within 2.65, 2.35 and 2.5 Å, and to H within 2.45, 2.2 and 2.25. A bond to O is broken or made if it passes that by 0.15 Å on both sides. Coordinates are in Å from the O, the vacant site, the H or the middle of two H.", "film's_making": "The film is modelled by 8 cubic, periodic and stoichiometric cells of 168 atoms, with no surface and no hydrogen of their own. A learned potential cooled each from a melt, at 30 K/ps from 1,900 to 700 K, at no pressure. Most compositions were cooled more slowly, but those like this one then tend to crystallise. r²SCAN relaxed the cells to zero pressure, though a cube keeps a shear stress of about 1 GPa, and aged them: it put a vacancy (neutral, and +2) or a proton at each O, or a hydride beside each metal atom, relaxed, undid that and relaxed again, and kept any form that was over 0.04 eV lower with no O–O or metal–metal bond. A wider search can still find lower ones. A sputtered or ALD film isn't made so, and its structure may differ.", "known_errors": "At 34 sites r²SCAN's search was repeated with twice the effort and another seed. Of their 60 forms, 49 kept their energy within 0.05 eV. Seven came out lower, by up to 0.4 eV (about 30% of r²SCAN's gap), and four higher, by up to 0.75. Forms in five compositions were relaxed again in cells eight times as large, in r²SCAN at the lower cutoff and with no new search. Some bare vacancies then gave their electrons to the band, and fell by 0.4 to 1.5 eV (30% of r²SCAN's gap or more), so the small cell can hold forms that a film wouldn't. They were all three neutral ones whose filled level lay within 0.3 eV of the conduction edge, three of 13 from there to 0.7, and seven of nine at +1 within 0.6, but none of 13 deeper forms. With electrons kept at the defect, 39 levels moved by 0.05 eV (root mean square; 4% of that gap), and 81 formation energies by 0.06, but 20 others, in which more than five atoms move over 0.5 Å, by 0.18 (15%). At the same structures, 16 r²SCAN levels differed in VASP by 0.04 eV, and 40 formation energies by 0.07 (root mean squares; 3 and 5% of the gap). From each method's conduction edge, 29 levels lay on average 0.57 eV higher in r²SCAN than in the RPA with G₀W₀'s edge, and 0.40 higher in HSE06 (19 and 14% of G₀W₀'s gap). DD-PBE0's and HISS's differed from the RPA's by 2 and 5% of it (root mean squares), though their gaps are 17% wider. Those tests were made before the hydroxyl was searched at −1. With about twice the starts its energy stayed within 0.05 eV at 17 of 24 sites, fell at six, by up to 0.3 eV (about 25% of r²SCAN's gap), and rose at one, by 0.4. A site then also starts from the whole cell's other minima, which lowered about one in eight, by a median of 0.3 eV and up to 1.2. Others may be missed by as much. In cells eight times as large, 20 forms with two electrons trapped beside one H were relaxed again too. Five of the nine whose filled level lay over r²SCAN's conduction edge or within 0.3 eV of it gave them to the band, but none of 11 deeper ones. With their electrons kept, their levels moved by 0.05 eV (root mean square; 3% of r²SCAN's gap). With the hydroxyl, 13 r²SCAN levels differed in VASP by 0.02 eV (2% of the gap), and 11 lay on average 0.57 eV over the RPA's, HSE06's 0.36 over, DD-PBE0's 0.04 under and HISS's 0.06 over (19, 12, 1 and 2% of G₀W₀'s gap). The correction for images puts its whole charge at the H, which by a model of two point charges lowers its level by about 0.02 eV.", "lab_check": "We found no measured thermodynamic level or formation energy of this defect in an amorphous film, so those and their trends with composition are unchecked. r²SCAN and HSE06 make H a shallow donor in crystalline ZnO, In₂O₃ and β-Ga₂O₃, as H or muonium is observed to be, while DD-PBE0 and HISS put its (+1/−1) level 0.3 eV under β-Ga₂O₃'s conduction edge. In dense amorphous InGaZnO₄ each method makes the lowest H⁺ stabler than the lowest H⁻ up to the conduction edge, in all eight cells, and in HSE06 no neutral atom was stable at any of 58 sites, as measured carriers and muons imply. A hydroxyl beside two trapped electrons, which was searched after that check, is stabler than the cell's lowest H⁺ at the edge in one of them in DD-PBE0 and HISS, and in none in r²SCAN or HSE06. With no bar set, H⁻'s filled level there (at the 50 or so sites where it stood out from the valence band) was on average 27% shallower in HSE06 than a measured state that grows with H but may be OH's, and 3 to 6% deeper in HISS and DD-PBE0. Five of hydrogen's harmonic wavenumbers in crystalline ZnO and In₂O₃ were 5.3% from measured ones in r²SCAN (root mean square, with the stretches' anharmonicity taken out), which just misses our bar of 5%. HSE06's gap of amorphous InGaZnO₄ is 21% under measured ones, and DD-PBE0's and HISS's are 8 to 9% over.", "cell": {"atoms": "In48 Zn24 O96", "side_Å": 13.05, "film's_density_g/cm³": 6.48}, "site": "cell 1, site 102, an O that was chosen at random, apart from its cell's others", "cell's_gap_eV": {"r²SCAN": 0.94, "HSE06": 1.98, "DD-PBE0": 2.62, "HISS": 2.84, "HSE06, relaxed": 2.05}, "calculated_static_permittivity_in_the_correction": 14.2, "charges": [{"charge": "+1", "starting_structures": "53, of which 8 went to another place or bonding", "hydrogen_is": "a hydroxyl", "hydrogen": [{"nearest_O_Å": 1.011, "next_O_Å": 1.54, "between_those_O_Å": 2.55, "nearest_O's_metals": "Zn at 2.00 Å (4 O), In at 2.18 Å (6 O), In at 2.26 Å (6 O)", "Bader_charge_e": 0.62}], "from_the_chosen_site_Å": 3.34, "film's_change": {"furthest_move": "O by 0.70 Å", "move_over_0.5_Å": "1 O", "bonds_broken": "1 In–O"}, "atoms_within_3.5_Å_xyz": "H 0.00 0.00 0.00; O -0.47 -0.59 0.67; O 0.63 0.86 -1.10; Zn -2.23 -0.48 -0.28; In 2.52 0.19 -0.41; In -1.38 0.53 2.30; O -1.51 2.10 0.92; In 0.25 2.74 -0.19; In 0.78 -2.36 1.30; O 2.02 2.02 0.86; In -0.51 1.05 -2.81; O -2.43 0.32 -1.98; O 0.68 -3.07 -0.65; O 2.79 -1.31 0.91; O 1.00 -1.16 3.03; O 2.44 -1.13 -2.23", "H's_wavenumbers_cm⁻¹": [2784, 1231, 1041], "formation_energy_eV": {"r²SCAN": -1.33, "HSE06": -1.29, "DD-PBE0": -1.0, "HISS": -1.08, "HSE06, relaxed": -1.23}, "of_which_the_images'_correction_in_r²SCAN_eV": 0.1, "to_add_for_a_free_energy_eV": {"for its H, against 0.05 bar of H₂": {"100 °C": 0.43}}}, {"charge": "0", "searched_without": "any start from the hydroxyl beside trapped electrons, which with one electron may be a form too, and the lowest", "starting_structures": "2, of which 1 trapped their charge elsewhere in the film and 1 gave electrons to the conduction band", "no_form": "r²SCAN found none here, and the hybrids weren't tried."}, {"charge": "−1", "searched_as": "H⁻ on metal", "starting_structures": "45, of which 9 went to another place or bonding and 11 gave electrons to the conduction band", "hydrogen_is": "H on metal", "hydrogen": [{"nearest_O_Å": 2.553, "its_metals": "In at 1.91 Å (5 O), In at 2.09 Å (5 O)", "Bader_charge_e": -0.45}], "from_the_chosen_site_Å": 2.99, "film's_change": {"furthest_move": "O by 0.58 Å", "move_over_0.5_Å": "1 O", "bonds_broken": "1 In–O and 1 Zn–O", "bonds_made": "2 In–O"}, "atoms_within_3.5_Å_xyz": "H 0.00 0.00 0.00; In -0.43 -1.43 1.19; In 1.60 1.16 0.70; O 1.37 -0.50 2.10; O 0.02 -2.83 -0.61; O 1.75 2.01 -1.30; O 0.37 2.28 2.07; O -1.29 2.81 -0.36; O -2.26 -0.86 -2.05; O -1.37 -0.48 2.88; O -3.23 0.22 0.60; O 3.41 0.05 -0.14", "H's_wavenumbers_cm⁻¹": [1205, 877, 577], "highest_filled_Kohn–Sham_level_with_over_8%_on_H,_where_near_or_over_the_valence_edge_eV": {"r²SCAN": -1.03, "HSE06": -1.82, "DD-PBE0": -2.47, "HISS": -2.63, "HSE06, relaxed": -1.89}, "formation_energy_eV": {"r²SCAN": 1.17, "HSE06": 1.11, "DD-PBE0": 0.81, "HISS": 0.76, "HSE06, relaxed": 1.06}, "of_which_the_images'_correction_in_r²SCAN_eV": 0.08, "a_lower_form_one_hop_away": {"hop": "from H on metal to a hydroxyl", "barrier_in_r²SCAN_eV": 0.99, "formation_energy_eV": {"r²SCAN": 0.52, "HSE06": 0.44, "DD-PBE0": 0.15, "HISS": 0.27, "HSE06, relaxed": 0.35}}, "to_add_for_a_free_energy_eV": {"for its H, against 0.05 bar of H₂": {"100 °C": 0.28, "250 °C": 0.4}}}, {"charge": "−1", "searched_as": "a hydroxyl beside two trapped electrons", "starting_structures": "104, of which 64 gave electrons to the conduction band, 6 went to another place or bonding and 2 trapped their charge elsewhere in the film", "hydrogen_is": "a hydroxyl", "hydrogen": [{"nearest_O_Å": 0.976, "next_O_Å": 1.9, "between_those_O_Å": 2.83, "nearest_O's_metals": "In at 2.14 Å (6 O), In at 2.17 Å (6 O)", "Bader_charge_e": 0.6}], "trapped_electrons": {"of_the_highest_filled_level": "In with 4 O has 19% (and gains 0.62 e), In with 4 O has 14% (and gains 0.46 e)", "closest_of_those_metals": "In–In at 2.80 Å, against 3.45 in the perfect film"}, "from_the_chosen_site_Å": 2.0, "film's_change": {"furthest_move": "O by 3.08 Å", "move_over_0.5_Å": "2 O", "bonds_broken": "3 In–O and 2 Zn–O", "bonds_made": "4 In–O"}, "atoms_within_3.5_Å_xyz": "H 0.00 0.00 0.00; O 0.63 -0.72 0.18; O -0.75 1.75 0.03; In 2.29 0.36 1.06; In 0.22 -2.29 1.57; In -2.70 0.87 -0.02; O -1.59 -1.66 -1.74; O 2.47 1.25 -0.93; O 1.05 1.51 2.45; In -0.47 2.35 -1.96; In -0.72 2.60 1.99; O 1.99 -1.32 2.45; In -2.92 -1.92 -0.06", "H's_wavenumbers_cm⁻¹": [3509, 943, 703], "trapped_electrons'_Kohn–Sham_level_eV": {"r²SCAN": -0.32, "HSE06": -0.92, "DD-PBE0": -1.55, "HISS": -1.48, "HSE06, relaxed": -1.02}, "formation_energy_eV": {"r²SCAN": -0.13, "HSE06": -0.27, "DD-PBE0": -0.56, "HISS": -0.55, "HSE06, relaxed": -0.3}, "of_which_the_images'_correction_in_r²SCAN_eV": 0.07, "to_add_for_a_free_energy_eV": {"for its H, against 0.05 bar of H₂": {"100 °C": 0.44}}, "relaxed_at_+1,_in_r²SCAN_at_the_lower_cutoff": {"over_the_form_given_at_+1_eV": -0.02, "film's_furthest_atom_from_its_first_place_Å": 3.08}}], "level_(+1/−1)_from_the_conduction_edge_eV": {"r²SCAN": 0.6, "HSE06": 0.51, "DD-PBE0": 0.22, "HISS": 0.26, "HSE06, relaxed": 0.47}, "that_level_with_each_form_at_−1_eV": {"searched as H⁻ on metal": {"r²SCAN": 1.25, "HSE06": 1.2, "DD-PBE0": 0.91, "HISS": 0.92, "HSE06, relaxed": 1.15}, "searched as a hydroxyl beside two trapped electrons": {"r²SCAN": 0.6, "HSE06": 0.51, "DD-PBE0": 0.22, "HISS": 0.26, "HSE06, relaxed": 0.47}}, "that_level_with_the_lower_forms_one_hop_away_eV": {"r²SCAN": 0.6, "HSE06": 0.51, "DD-PBE0": 0.22, "HISS": 0.26, "HSE06, relaxed": 0.47}, "stable_charge_at_the_conduction_edge,_before_any_hop": {"r²SCAN": "+1", "HSE06": "+1", "DD-PBE0": "+1", "HISS": "+1", "HSE06, relaxed": "+1"}, "those_methods_agree_on_it": true, "notes": ["In the second form at −1, the film doesn't go back once the defect is undone, but in r²SCAN stays 0.43 eV over where it began."], "note_on_the_runs": "A run of rough relaxations has up to four, with the time of all and the steps of the longest.", "run_times": ["rough r²SCAN relaxations of a search, in our DFT code, 55 runs (168 to 169 atoms): 58 to 2,562 s each on 4 vCPUs (AMD EPYC, Intel Xeon).", "relaxations with a learned potential, and not DFT, 2 runs (169 atoms): 7 to 10 s each on one shared H100.", "rough r²SCAN relaxations of a search, in our DFT code, 4 runs (168 to 169 atoms): 47 to 139 s each on 8 vCPUs (AMD EPYC).", "r²SCAN relaxation and single point, in our DFT code, 5 runs (168 to 169 atoms): 161 to 240 s each on 8 vCPUs (AMD EPYC).", "single points in HSE06, DD-PBE0, HISS, with the search for lower states, in our DFT code, 3 runs (168 to 169 atoms): 37 to 57 s each on one H200.", "HSE06 relaxation and single point, in our DFT code, 3 runs (168 to 169 atoms): 23 to 30 s each on one H200.", "r²SCAN force constants by finite differences, in our DFT code, 3 runs (169 atoms): 238 to 376 s each on 8 vCPUs (AMD EPYC).", "the molecule H₂ in each method, in our DFT code (2 atoms): 141 s on 8 vCPUs (AMD EPYC).", "single points in HSE06, DD-PBE0, HISS, with the search for lower states, in our DFT code (169 atoms): 65 s on one H100.", "HSE06 relaxation and single point, in our DFT code (169 atoms): 28 s on one H100.", "single points in r²SCAN, HSE06, DD-PBE0, HISS, with the search for lower states, in our DFT code (168 atoms): 126 s on one H200.", "single points in HSE06, with the search for lower states, in our DFT code (168 atoms): 40 s on one H200."]}